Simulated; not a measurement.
{"formula": "AlSiP3", "space_group": "Pnma", "property": "band gap", "method": {"name": "HSE06, without phonons or spin–orbit coupling, but for the values that name the coupling", "program": "dft"}, "notes": ["HSE06's band edges were sought on its k-mesh, at points where the ground state's bands lie at or near their edges, and where its own levels pointed to a narrower gap. So a place that symmetry doesn't fix is usually taken from those bands, and is only rough.", "Coordinates of k are in the reciprocal axes of the conventional cell."], "values": {"band_gap_eV": 0.87, "gap_type": "indirect", "valence_top_at": "near k = (0, 0.4, 0)", "conduction_bottom_at": "zone-boundary point k = (0.5, 0, 0.5)", "least_direct_gap_eV": 1.9, "least_direct_gap_at": "near k = (0, 0.2, 0)", "band_gap_with_spin_orbit_eV": 0.87}, "structure": {"cell": {"a": 5.887, "b": 9.886, "c": 6.113}, "sites": [["Al", "4a", 0, 0, 0], ["Si", "4c", 0.0001, 0.25, 0.4378], ["P", "4c", 0.1136, 0.25, 0.0878], ["P", "8d", 0.1101, 0.0588, 0.6069]], "relaxed_in": "r²SCAN", "starting_structure": "a measured one from the Crystallography Open Database"}, "ground_state": {"method": "r²SCAN", "program": "dft", "energy_above_hull_meV_per_atom": 12, "band_gap_eV": 0.52, "magnetic_order": "none"}, "notes_on_the_results": {"notes": ["Spin–orbit coupling doesn't change the gap in r²SCAN on this structure, and so is taken not to change HSE06's."], "on_the_method": {"known_error": "In our tests on 27 semiconductors to which it gave under 1 eV, HSE06 missed the measured gap by 0.2 eV on average."}}, "run_times": {"this_property": ["HSE06 single point with band energies (20 atoms, 75 k-points, bands at 6 k-points): 2.1 min on 16 vCPUs (AMD EPYC).", "r²SCAN+SOC single point with band energies (20 atoms, 48 k-points, with a search for the band edges): 3.1 min on 16 vCPUs (AMD EPYC).", "Together these used 84 vCPU-minutes.", "Of these, the runs added for a study of the band edges with spin–orbit coupling used 49 vCPU-minutes."]}}